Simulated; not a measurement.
{"formula": "AgAu12In6", "space_group": "P-1", "property": "plasma frequency and Fermi velocity", "method": {"name": "r²SCAN", "program": "The DFT code and BoltzTraP2 26.3.1", "known_error": "In our tests on 28 metals, its plasma frequencies missed the measured ones by 13% in the median and were mostly too high, most of all in the magnets Fe and FeSn, at 1.7 and 2.6 times the measured."}, "notes": ["BoltzTraP2 interpolated the bands from 14896 irreducible k-points. The sums over the Fermi surface are at 300 K, without spin–orbit coupling. The plasma frequency is Drude's, unscreened. All electrons are taken to have one mean free path λ, which isn't calculated. Correlations that make electrons heavier are left out.", "The remaining notes are on the crystal's structure and ground state.", "The crystal's structure is within 0.1 Å of space group R-3."], "structure": {"cell": {"a": 7.66, "b": 7.609, "c": 7.622, "alpha": 106.11, "beta": 105.62, "gamma": 106.26}, "sites": [["Ag", "1a", 0, 0, 0], ["Au", "2i", 0.0763, 0.7157, 0.156], ["Au", "2i", 0.1403, 0.4133, 0.2793], ["Au", "2i", 0.1564, 0.0759, 0.7158], ["Au", "2i", 0.2805, 0.1405, 0.414], ["Au", "2i", 0.2836, 0.8424, 0.9224], ["Au", "2i", 0.4135, 0.2781, 0.1403], ["In", "2i", 0.1663, 0.4356, 0.6548], ["In", "2i", 0.3448, 0.8325, 0.5624], ["In", "2i", 0.4366, 0.6546, 0.1653]], "relaxed_in": "r²SCAN", "starting_structure": "a calculated one from the Alexandria database"}, "values": {"plasma_frequency_eV": 5.29, "rms_fermi_velocity_1e5_m_per_s": 8.18, "resistivity_times_mean_free_path_1e-16_ohm_m2": 15.1, "lowest_plasma_frequency_eV": 4.84, "highest_plasma_frequency_eV": 5.55, "resistivity_times_mean_free_path_along_best_axis_1e-16_ohm_m2": 13.7, "resistivity_times_mean_free_path_along_worst_axis_1e-16_ohm_m2": 18.2}, "ground_state": {"method": "r²SCAN", "program": "dft", "energy_above_hull_meV_per_atom": 45, "magnetic_order": "none"}, "notes_on_the_results": {"notes": ["The plasma frequency is 5.55 eV at 16° from [11−1], 5.46 at 10° from [1−10] and 4.84 along [111], with a root mean square of 5.29. On their own k-mesh, these sums have 0.32 states per eV and atom at the Fermi level.", "The resistivity times λ is 13.7 × 10⁻¹⁶ Ω m² at 16° from [01−1], 14.2 at 14° from [1−10] and 18.2 along [111], with a harmonic mean of 15.1."]}, "run_times": {"this_property": ["r²SCAN single point with band energies, 52 runs (19 atoms, 5×5×5 k-mesh): from 32 s (bands at 422 k-points) to 2.6 min (bands at 573 k-points) on 16 vCPUs, summing to 67 min.", "BoltzTraP2, band interpolation and Boltzmann transport, 4 runs (19 atoms): from 7 s (7 bands, 106 irreducible k-points) to 29 s (8 bands, 2,457 irreducible k-points) on 4 vCPUs (Intel Xeon), summing to 54 s.", "BoltzTraP2, band interpolation and Boltzmann transport, 2 runs (19 atoms, 8 bands): 95 s (6,805 irreducible k-points) and 11 min (14,896 irreducible k-points) on 32 vCPUs.", "Together these used 25 vCPU-hours."]}}